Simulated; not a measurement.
{"subject": "Diffusion of one Na adatom on bare monoclinic ZrO₂(-111)", "series": ["Adatoms on bare monoclinic ZrO₂(-111), in which the adatom changes", "Na adatoms on bare faces of compounds and semiconductors, in which the substrate changes"], "substrate": "The cell has Zr₃₆O₇₂ and one adatom, in 11.97 × 12.18 Å at 114°, and is 24.3 Å high. The slab was cut from the bulk crystal, with 3 trilayers, of which the lowest is held. Its back is bare. Its lattice constants are r²SCAN+rVV10's. The clean slab was relaxed in each semilocal method, also from one random shake, which found nothing lower by over 0.02 eV.", "method": {"r²SCAN+rVV10": "Plane-wave PAW in the DFT code, with a cutoff of 570 eV (the middle of a smooth one), 2 × 2 k-points centred on Γ, Gaussian smearing of 0.01 eV extrapolated to zero, and a dipole correction. Spin is collinear, with a free moment. Each site and saddle is converged to 0.03 eV/Å on DFT's own forces, and each saddle's DFT curvature along its path is negative or nearly zero, unless a doubt says otherwise. Forces had an SCF tolerance of 1e-6 eV an atom, which is looser than the default. Each energy had the default, and the program's search for lower electronic states.", "rev-vdW-DF2": "Converged in the same way in the same cell, with a cutoff of 510 eV. Its points began at r²SCAN+rVV10's, and it had no search of its own for other sites or paths.", "PBEsol": "Converged in the same way in the same cell, with a cutoff of 510 eV. Its points began at r²SCAN+rVV10's, and it had no search of its own for other sites or paths.", "HSE06+D3(BJ)": "Single points on r²SCAN+rVV10's structures, at 510 eV, with the search for lower electronic states. D3 has its published weights, under which its coefficients can jump along a path, so the barriers are HSE06's without it. Only each route's highest saddle was repeated.", "search": "The learned potential PET-MAD-S v1.6.0 and then PET-OMAD-S v1.0.0, corrected to this case's 271 r²SCAN+rVV10 points, proposed the structures. From 30 unlike places it found 5 sites and traced 9 paths between sites. Exchange with the surface's atoms isn't covered. Every energy here is DFT's, but which sites a saddle joins, and the stability of each point in other directions, rest on that corrected potential. One more round let routes stop at minima beneath the surface that lie above the lowest site, and gave no clearly lower route on the corrected potential.", "left_out": "The energies have no zero-point or thermal part, and no spin–orbit coupling. The cell is neutral, and the surface has no defects but those named."}, "known_errors": ["Against 87 measured barriers on flat faces, mostly of metals, r²SCAN+rVV10's median error is 26% (0.08 eV), more often too high than too low, which misses our mark of 20%. Between cases that share an adatom or a substrate and differ by over 0.1 eV, it has the right order in 169 of 186 pairs, with a mean error of 47% of the mean difference. The measurements have errors too, and those of different laboratories sometimes differ severalfold. Only 9 of them aren't on metals (Ge(001), Si(001), TiO2(110), graphene), and there the median error is 31% (0.09 eV), or 26% in PBEsol.", "Against 26 measured adsorption energies of metal atoms, nearly all on metals, r²SCAN+rVV10's median error is 26% (0.53 eV; always guessing the measured median gives 15%), and it binds too strongly in 21. That misses our mark of 10%.", "A harder search from other starts, begun on another potential, was made for 19 random cases of this sort (4 slower ones, on the less symmetric faces above all, had not ended, and may do worse). It changed 1 of 18 barriers by over 0.03 eV (+0.12 eV), and 3 more had a value in only one of the searches. Rearranged structures are only met by chance, and it met one over 0.1 eV below the usual search's lowest in 4 of those cases. In one its lowest site was 0.1 eV (3%) lower.", "Thicker or wider slabs of this sort weren't tried with an adatom."], "meanings": "An adsorption energy is from the clean slab and the free atom, and is negative where the atom binds. A barrier for hopping is the highest saddle on the lowest route that was found from the adatom's lowest site to a copy of it, less that site's energy. A structure counts as rearranged, and not as a site, if an atom of the slab has left its place, or if the adatom lies over 2 Å below where it would touch the slab from above (by covalent radii).", "energies_eV": {"barrier for hopping, in the easiest direction": {"r²SCAN+rVV10": 0.507, "rev-vdW-DF2": 0.425, "PBEsol": 0.452, "HSE06": 0.41}, "barrier for hopping, in any other direction": {"r²SCAN+rVV10": 0.63, "rev-vdW-DF2": 0.492, "PBEsol": 0.517, "HSE06": 0.498}, "adsorption energy": {"r²SCAN+rVV10": -1.035, "rev-vdW-DF2": -0.888, "PBEsol": -0.86, "HSE06+D3(BJ)": -0.974}}, "agreement_between_methods": ["The barrier for hopping spans 0.097 eV among these 4 methods, or 22% of their mean size.", "The adsorption energy spans 0.175 eV among these 4 methods, or 19% of their mean size.", "They agree on the sign of each energy that more than one of them gives."], "rates_per_second": {"about": "At 25, 100, 250 and 400 °C, for crossing one copy of that saddle from the site that its barrier counts from, by transition-state theory with no tunnelling or recrossing. Every method takes r²SCAN+rVV10's prefactors, which treat the adatom alone, on a held slab, as a quantum harmonic oscillator. The prefactors haven't been checked against measurements, and an error of 0.1 eV in a barrier changes a rate 49-fold at 25 °C and 5.6-fold at 400 °C.", "hopping, in the easiest direction": {"prefactor": "4.9e12, 4.8e12, 4.7e12, 4.7e12 (from vibrations of 2.1, 4.1 and 6.6 THz at the site, and 2.7 and 4.6 THz across the saddle)", "r²SCAN+rVV10": "1.3e4, 6.8e5, 6.2e7, 7.5e8", "rev-vdW-DF2": "3.2e5, 8.7e6, 3.8e8, 3.1e9", "PBEsol": "1.1e5, 3.8e6, 2.1e8, 1.9e9", "HSE06": "5.7e5, 1.4e7, 5.3e8, 4.0e9", "fastest_over_slowest": "44, 20, 8.6, 5.3"}, "hopping, in any other direction": {"prefactor": "1.9e13, 1.9e13, 1.8e13, 1.8e13 (from vibrations of 2.1, 4.1 and 6.6 THz at the site, and 1.2 and 2.6 THz across the saddle)", "r²SCAN+rVV10": "4.3e2, 5.8e4, 1.6e7, 3.5e8", "rev-vdW-DF2": "9.3e4, 4.3e6, 3.4e8, 3.8e9", "PBEsol": "3.5e4, 2.0e6, 1.9e8, 2.5e9", "HSE06": "7.4e4, 3.5e6, 2.9e8, 3.4e9", "fastest_over_slowest": "2.2e2, 73, 21, 11"}}, "routes_in_r²SCAN+rVV10": {"barrier for hopping, in the easiest direction": "On the corrected potential the route has 3 moves, of 1.8, 4.2 and 2.4 Å, and advances by (6.3, 3.7) Å.", "barrier for hopping, in any other direction": "On the corrected potential the route has 4 moves, of 1.2, 4.6, 0.4 and 1.8 Å, and advances by (-0.7, -7.4) Å."}, "sites_and_saddles_in_r²SCAN+rVV10": {"lowest site": {"nearest_neighbours_A": "1 O at 2.26, 1 O at 2.37, 1 Zr at 3.04", "height_over_the_clean_slab's_outermost_atom_A": 1.47, "most_displaced_atom_of_the_slab": "O, by 0.33 Å", "adatom's_Bader_charge_e": 0.81, "adatom's_Hirshfeld_moment_muB": 0.21, "cell's_moment_muB": 1.0, "highest_filled_and_lowest_empty_level_at_the_sampled_k_points_from_the_vacuum_eV": {"r²SCAN+rVV10": [-2.82, -1.91], "HSE06+D3(BJ)": [-2.94, -1.59]}, "atoms_around_the_adatom_A": "Na 0.00 0.00 0.00; O -1.40 1.01 -1.46; O 1.50 0.27 -1.82; Zr -0.31 0.25 -3.01; O -1.62 -1.34 -2.93; Zr 2.69 -1.74 -2.32; O 0.86 -1.59 -3.61; O 0.70 2.18 -3.44; Zr 2.74 1.75 -2.64"}, "saddle of the hop in the easiest direction": {"energy_over_the_lowest_site_eV": 0.507, "nearest_neighbours_A": "1 O at 2.43, 1 Zr at 3.22, 1 O at 3.49, 1 Zr at 3.64", "height_over_the_clean_slab's_outermost_atom_A": 1.61, "most_displaced_atom_of_the_slab": "O, by 0.17 Å", "adatom's_Bader_charge_e": 0.65, "adatom's_Hirshfeld_moment_muB": 0.37, "cell's_moment_muB": 1.0, "highest_filled_and_lowest_empty_level_at_the_sampled_k_points_from_the_vacuum_eV": {"r²SCAN+rVV10": [-3.01, -2.15], "HSE06+D3(BJ)": [-3.12, -1.79]}, "adatom's_rough_share_of_the_motion_along_the_path": 0.96, "atoms_around_the_adatom_A": "Na 0.00 0.00 0.00; O 1.21 0.49 -2.05; Zr -0.69 1.01 -2.97; O -2.35 -2.02 -1.59; Zr 1.80 -1.48 -2.80; O 0.58 -2.98 -2.02; O -0.27 -0.99 -3.56; O -2.67 0.47 -2.70"}, "saddle of the hop in another direction": {"energy_over_the_lowest_site_eV": 0.63, "nearest_neighbours_A": "1 O at 3.18, 1 Zr at 3.59, 1 O at 3.70, 1 Zr at 3.85", "height_over_the_clean_slab's_outermost_atom_A": 2.0, "most_displaced_atom_of_the_slab": "O, by 0.19 Å", "adatom's_Bader_charge_e": 0.47, "adatom's_Hirshfeld_moment_muB": 0.49, "cell's_moment_muB": 1.0, "highest_filled_and_lowest_empty_level_at_the_sampled_k_points_from_the_vacuum_eV": {"r²SCAN+rVV10": [-3.27, -2.09], "HSE06+D3(BJ)": [-3.34, -2.02]}, "adatom's_rough_share_of_the_motion_along_the_path": 0.97, "atoms_around_the_adatom_A": "Na 0.00 0.00 0.00; O 1.28 -1.42 -2.54; Zr -0.63 -0.96 -3.40; O 1.31 2.45 -2.44; Zr 2.47 0.54 -2.91; O -1.83 0.87 -3.33; O -2.57 -1.47 -2.90"}, "other site 1": {"energy_over_the_lowest_site_eV": 0.117, "nearest_neighbours_A": "1 O at 2.19, 1 O at 2.73, 1 Zr at 3.33, 1 O at 3.38, 1 O at 3.46, 1 Zr at 3.57, 1 O at 3.60, 1 Zr at 3.67", "height_over_the_clean_slab's_outermost_atom_A": 1.39, "most_displaced_atom_of_the_slab": "O, by 0.24 Å", "adatom's_Bader_charge_e": 0.76, "adatom's_Hirshfeld_moment_muB": 0.28, "cell's_moment_muB": 1.0, "highest_filled_and_lowest_empty_level_at_the_sampled_k_points_from_the_vacuum_eV": {"r²SCAN+rVV10": [-2.84, -2.18]}, "atoms_around_the_adatom_A": "Na 0.00 0.00 0.00; O -1.55 -0.75 -1.37; O 1.35 -1.63 -1.73; Zr -0.47 -1.63 -2.86; O 0.55 0.31 -3.32; O 2.13 1.88 -1.98; Zr 0.15 2.31 -2.71; O -1.87 1.74 -2.53; Zr 2.62 -0.14 -2.56; Zr -3.11 0.11 -2.32"}, "other site 2": {"energy_over_the_lowest_site_eV": 0.122, "nearest_neighbours_A": "1 O at 2.20, 1 O at 3.24, 1 O at 3.29, 1 Zr at 3.43, 1 O at 3.51, 1 O at 3.54, 1 Zr at 3.56, 1 Zr at 3.67", "height_over_the_clean_slab's_outermost_atom_A": 1.46, "most_displaced_atom_of_the_slab": "O, by 0.16 Å", "adatom's_Bader_charge_e": 0.71, "adatom's_Hirshfeld_moment_muB": 0.32, "cell's_moment_muB": 1.0, "highest_filled_and_lowest_empty_level_at_the_sampled_k_points_from_the_vacuum_eV": {"r²SCAN+rVV10": [-2.94, -2.14]}, "atoms_around_the_adatom_A": "Na 0.00 0.00 0.00; O -1.20 -1.16 -1.43; O -1.50 1.34 -2.54; O 1.73 -2.08 -1.86; Zr 0.51 1.91 -2.80; O 0.90 -0.10 -3.39; O 2.48 1.47 -2.05; Zr -0.11 -2.04 -2.92; Zr -2.76 -0.30 -2.40; Zr 2.97 -0.55 -2.63"}}, "clean_surface": {"band_edges_on_a_Γ_centred_2x2_mesh_from_the_vacuum_eV": {"r²SCAN+rVV10": [-6.85, -2.73], "HSE06+D3(BJ)": [-7.54, -2.34]}, "the_same_at_the_k_points_of_the_adatom's_runs,_which_can_miss_the_edges": {"r²SCAN+rVV10": [-6.85, -2.73], "HSE06+D3(BJ)": [-7.54, -2.34]}}, "free_atom": {"moment_muB": {"r²SCAN+rVV10": 1.0, "rev-vdW-DF2": 1.0, "PBEsol": 1.0, "HSE06+D3(BJ)": 1.0}}, "run_times": ["r²SCAN+rVV10 relaxation of a clean slab (108 atoms): 218 s on 16 vCPUs (AMD EPYC).", "search for sites and paths on the learned potential PET-MAD-S v1.6.0 (109 atoms): 369 s on 16 vCPUs (AMD EPYC).", "r²SCAN+rVV10 single points that steer the search in the DFT code, 40 runs (109 atoms): 62 to 1,358 s each on 16 vCPUs (AMD EPYC, AMD EPYC 9755, Intel Xeon, Intel Xeon 6975P-C).", "search for sites and paths on the learned potential PET-OMAD-S v1.0.0, corrected to the DFT points so far, 11 runs (109 atoms): 1,260 to 3,570 s each on 16 vCPUs (AMD EPYC, Intel Xeon).", "r²SCAN+rVV10 points that settle a minimum, and its search for lower states, in the DFT code, 5 runs (109 atoms): 769 to 3,255 s each on 16 vCPUs (AMD EPYC, Intel Xeon).", "r²SCAN+rVV10 points that settle a saddle, and its search for lower states, in the DFT code, 13 runs (109 atoms): 392 to 7,702 s each on 16 vCPUs (AMD EPYC, Intel Xeon).", "r²SCAN+rVV10 points that settle a saddle, and its search for lower states, in the DFT code, 3 runs (109 atoms): 74 to 241 s each on one H100.", "r²SCAN+rVV10 single points that steer the search in the DFT code, 4 runs (109 atoms): 11 to 15 s each on one H100.", "r²SCAN+rVV10 points that settle a minimum, and its search for lower states, in the DFT code, 2 runs (109 atoms): 89 s each on one H100.", "r²SCAN+rVV10 single point of a clean slab, with the search for lower states, in the DFT code (108 atoms): 150 s on 16 vCPUs (AMD EPYC).", "r²SCAN+rVV10 states of a free atom in the DFT code (1 atoms): 80 s on 8 vCPUs (Intel Xeon).", "r²SCAN+rVV10 single point of a clean slab, for its band edges, in the DFT code (108 atoms): 8 s on one H200.", "r²SCAN+rVV10 single points for the adatom's vibrations in the DFT code, 3 runs (109 atoms): 32 s each on one H100.", "rev-vdW-DF2 relaxation of a clean slab, 2 runs (108 atoms): 67 to 206 s each on 16 vCPUs (AMD EPYC).", "rev-vdW-DF2 single point of a clean slab, with the search for lower states, in the DFT code (108 atoms): 173 s on 16 vCPUs (AMD EPYC).", "rev-vdW-DF2 states of a free atom in the DFT code (1 atoms): 24 s on 8 vCPUs (AMD EPYC).", "rev-vdW-DF2 points that settle a minimum, and its search for lower states, in the DFT code, 3 runs (109 atoms): 37 to 45 s each on one H100.", "rev-vdW-DF2 points that settle a saddle, and its search for lower states, in the DFT code, 2 runs (109 atoms): 33 to 40 s each on one H100.", "PBEsol relaxation of a clean slab, 2 runs (108 atoms): 64 to 181 s each on 16 vCPUs (AMD EPYC).", "PBEsol single point of a clean slab, with the search for lower states, in the DFT code (108 atoms): 227 s on 16 vCPUs (Intel Xeon).", "PBEsol states of a free atom in the DFT code (1 atoms): 26 s on 8 vCPUs (Intel Xeon).", "PBEsol points that settle a minimum, and its search for lower states, in the DFT code, 3 runs (109 atoms): 35 to 51 s each on one H100.", "PBEsol points that settle a saddle, and its search for lower states, in the DFT code, 2 runs (109 atoms): 39 to 42 s each on one H100.", "HSE06+D3(BJ) single point of a clean slab, with the search for lower states, in the DFT code (108 atoms): 49 s on one H200.", "HSE06+D3(BJ) states of a free atom in the DFT code (1 atoms): 64 s on 8 vCPUs (Intel Xeon).", "HSE06+D3(BJ) single point of a clean slab, for its band edges, in the DFT code (108 atoms): 12 s on one H200.", "HSE06+D3(BJ) single points, with the search for lower states, in the DFT code (109 atoms): 134 s on one H100."]}